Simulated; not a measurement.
{"formula": "Li3Sr2TaN4", "space_group": "Pnnm", "property": "orbital make-up of the electronic states", "method": {"name": "r²SCAN, with Löwdin's projections of the states", "program": "our DFT code", "known_error": "In our tests on 61 crystals, our DFT code and VASP agreed within 0.05 eV on a centre and 1 point on a share nine times in ten, but another choice of orbitals often changes a share by 10 to 60% of itself, and typically moves a centre by 0.1 eV, or by 0.3 for an early metal's d and 0.7 for a metal's p."}, "notes": ["Our DFT code projects the states on free atoms' orbitals, made orthogonal by Löwdin's method, and our own script averages over energy, so counts and shares are approximate.", "A shell's centre is the mean energy of the middle 80% of its filled states, over all its element's atoms, and its marks are the means around their 10% and 90% points. Its count includes its share of the bonds, so a formally empty shell has one too.", "What a shell has below the lowest energy that is counted, as in the 2s bands of N, O and F, is left out, so its count can be short.", "Energies are from the valence-band top, and states are counted down to −12 eV. A shell may have gaps between its marks, so its centre is a mean and needn't be a level. Weight in a distant band can pull a mark far out, and the centre too.", "The shares of the highest filled and the lowest empty state are means over any states that are degenerate with them. Those within 0.3 eV can differ, since a flatter band nearby can outweigh that state.", "The rest of the states lies in shells that aren't named, such as most elements' outer s, or in no orbital, as between the atoms. Most metals' empty p shells aren't projected on, so their neighbours' counts and shares take in part of that weight.", "The empty d shell of Sr is projected on for the shares, and not for the counts.", "The d shell of Sr is wide enough to take in part of the neighbours' states, so its weight in the filled states can be too high.", "These states are calculated without spin–orbit coupling, which would split Ta 5d.", "The remaining notes are on the crystal's structure and ground state.", "The gap in r²SCAN is typically 20 to 30% too narrow, by our tests."], "structure": {"cell": {"a": 8.683, "b": 8.973, "c": 6.977}, "sites": [["Li", "4g", 0.2043, 0.422, 0], ["Li", "8h", 0.0205, 0.3661, 0.2388], ["Sr", "4e", 0, 0, 0.2607], ["Sr", "4g", 0.2403, 0.7525, 0], ["Ta", "4g", 0.2864, 0.1373, 0], ["N", "4g", 0.0754, 0.2217, 0], ["N", "4g", 0.4534, 0.2827, 0], ["N", "8h", 0.1975, 0.5193, 0.2653]], "relaxed_in": "r²SCAN", "starting_structure": "a calculated one from the Materials Project"}, "values": {"filled_shells": {"Ta 5d": {"electrons_per_atom": 3.0, "centre_eV": -2.5, "lower_mark_eV": -3.1, "upper_mark_eV": -1.8}, "N 2p": {"electrons_per_atom": 4.6, "centre_eV": -1.59, "lower_mark_eV": -2.9, "upper_mark_eV": -0.5}}, "shares_within_0.3_eV_of_the_valence_band_top_percent": {"N 2p": 90, "Sr 4d": 5, "Ta 5d": 1, "the rest": 4}, "shares_within_0.3_eV_of_the_conduction_band_bottom_percent": {"Sr 4d": 65, "N 2p": 13, "Ta 5d": 12, "the rest": 10}, "shares_of_the_highest_filled_state_percent": {"N 2p": 95, "Sr 4d": 1, "Ta 5d": 1, "the rest": 4}, "shares_of_the_lowest_empty_state_percent": {"Sr 4d": 69, "Ta 5d": 12, "N 2p": 10, "the rest": 10}}, "ground_state": {"method": "r²SCAN", "program": "our DFT code", "energy_above_hull_meV_per_atom": 0, "magnetic_order": "none"}, "run_times": {"this_property": ["Our DFT code, r²SCAN single point with density of states, 2 runs (40 atoms, 36 k-points, 392-point k-mesh for the density of states): 58 to 73 s each on 16 vCPUs (AMD EPYC).", "Of these, the runs added for the analysis of the shells (methods run: r²SCAN) used 19 vCPU-minutes.", "Of these, the runs added for the analysis of the band edges (methods run: r²SCAN) used 15 vCPU-minutes.", "A calculation may also rest on runs that weren't added for it."]}}